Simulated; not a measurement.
{"formula": "Hg2GeSiAs4", "space_group": "I-4", "property": "lattice thermal conductivity", "of": {"temperature_K": 600}, "method": {"name": "the phonons' Boltzmann equation with three-phonon, four-phonon and isotope scattering but none by electrons, and wave-like tunnelling between branches, on forces from r²SCAN+rVV10", "program": "The DFT code, phono3py 4.13 and FourPhonon 1.3, with our own scripts for the force constants", "known_error": "In our test of r²SCAN near 300 K on 7 crystals with such strongly damped phonons, it was typically a factor of 1.4 from the measured value, and mostly too low. None of those was a metal or a magnet, or held hydrogen."}, "notes": ["Ge and Si are ordered here on sites with like surroundings, over which a real sample may mix them at random. The conductivity is the ordered model's. Scattering by disorder is left out, so the disordered alloy's may be several times lower, above all where it mixes unlike masses.", "The conductivity is a mean over directions, for the perfect lattice as it is at 0 K, whether or not that survives to this temperature.", "The force constants were fitted to the forces in 178 randomly displaced supercells, without the long-range forces of Born charges, which need a gap.", "The strongest bonds set the cubic forces' share, which says little of a loosely held atom.", "The carriers' medians are weighted by the heat that each mode carries, and that of the free path needn't be the product of the other two. These medians follow whichever modes still carry the heat, so more scattering can raise them.", "Branches are counted from the lowest at each wavevector.", "The phonons' mesh has 1,210 wavevectors, and a listed mode's share of the heat is that of all its equivalent wavevectors together. The modes nearest Γ also stand for the longer waves that the mesh misses, so their shares, and those of the lowest frequencies, depend on the mesh. The four-phonon rates are sampled at random, so the lifetime and share of a mode that is scattered mostly that way can be far off.", "Tunnelling between branches is in the conductivity, and is left out of the shares of the heat and of the medians.", "The grains' walls are taken to scatter every phonon. The values by axis within one grain have the bulk crystal's tunnelling.", "An element's sites are numbered in the order in which the structure lists them.", "The heat capacity and the diffusivity too are the vibrations' alone.", "The supercells' electrons are smeared by 0.2 eV, which weakens any anomaly that comes from the Fermi surface.", "Wavevectors q are in the reciprocal axes of the conventional cell.", "The values leave out spin–orbit coupling."], "caution": "Some of these results are doubtful; see the notes after them.", "values": {"conductivity_W_per_m_K": 0.49, "conductivity_by_axis_W_per_m_K": {"a": 0.5, "b": 0.5, "c": 0.45}, "isotopically_pure_conductivity_W_per_m_K": 0.49, "conductivity_in_100_nm_grains_W_per_m_K": 0.43, "conductivity_by_axis_within_one_100_nm_grain_W_per_m_K": {"a": 0.45, "b": 0.45, "c": 0.4}, "frequency_below_which_heat_is_carried_in_100_nm_grains_cm-1": {"50%": 44, "90%": 113}, "percent_of_heat_by_the_lowest_three_branches_in_100_nm_grains": 31, "lattice_thermal_diffusivity_mm2_per_s": 0.29, "isochoric_heat_capacity_MJ_per_m3_K": 1.67, "heat_carriers": {"median_free_path_nm": 4.5, "median_speed_km_per_s": 1.6, "median_lifetime_ps": 3.0, "percent_of_heat_capacity_that_carries_half_the_heat": 0.99}, "frequency_below_which_heat_is_carried_cm-1": {"50%": 39, "90%": 110}, "percent_of_heat_by_frequency_cm-1": {"0 to 20": 31, "20 to 40": 20, "40 to 60": 17, "60 to 80": 5, "80 to 100": 10, "100 to 120": 10, "120 to 140": 0, "140 to 160": 1, "160 to 180": 2, "over 180": 4}, "percent_of_heat_by_branch": {"1": 21, "2": 15, "3": 4, "4": 11, "5": 13, "6": 5, "7 to 24": 31}, "modes_that_carry_the_most_heat": [{"branch": 2, "at": "q = (1/11, 0, 0)", "equivalent_wavevectors": 4, "frequency_cm-1": 13, "speed_km_per_s": 2.3, "lifetime_ps": 31, "percent_of_heat": 5.3}, {"branch": 1, "at": "q = (1/11, 0, 1/5)", "equivalent_wavevectors": 8, "frequency_cm-1": 12, "speed_km_per_s": 1.4, "lifetime_ps": 35, "percent_of_heat": 4.6}, {"branch": 1, "at": "q = (1/11, 0, 0)", "equivalent_wavevectors": 4, "frequency_cm-1": 11, "speed_km_per_s": 2.0, "lifetime_ps": 33, "percent_of_heat": 4.3}, {"branch": 1, "at": "q = (1/11, 1/11, 0)", "equivalent_wavevectors": 4, "frequency_cm-1": 13, "speed_km_per_s": 1.6, "lifetime_ps": 50, "percent_of_heat": 4.0}, {"branch": 5, "at": "q = (1/11, 1/11, 0)", "equivalent_wavevectors": 4, "frequency_cm-1": 31, "speed_km_per_s": 3.4, "lifetime_ps": 7.1, "percent_of_heat": 2.4}, {"branch": 2, "at": "q = (0, 0, 1/5)", "equivalent_wavevectors": 2, "frequency_cm-1": 14, "speed_km_per_s": 2.0, "lifetime_ps": 27, "percent_of_heat": 2.3}, {"branch": 1, "at": "q = (0, 0, 1/5)", "equivalent_wavevectors": 2, "frequency_cm-1": 14, "speed_km_per_s": 2.0, "lifetime_ps": 27, "percent_of_heat": 2.3}, {"branch": 2, "at": "q = (1/11, 0, 1/5)", "equivalent_wavevectors": 8, "frequency_cm-1": 18, "speed_km_per_s": 1.7, "lifetime_ps": 9.3, "percent_of_heat": 1.8}], "heat_capacity_weighted_anharmonic_linewidth_percent_of_frequency": 7.0, "that_linewidth_without_four_phonon_scattering_percent": 4.3, "cubic_forces_at_classical_thermal_displacements_percent_of_harmonic": 27, "four_phonon_percent_of_heat_carrying_phonons_scattering": 45, "tunnelling_percent_of_conductivity": 26}, "structure": {"cell": {"a": 5.916, "c": 11.156}, "sites": [["Hg", "2a", 0, 0, 0], ["Hg", "2c", 0, 0.5, 0.25], ["Ge", "2b", 0, 0, 0.5], ["Si", "2d", 0, 0.5, 0.75], ["As", "8g", 0.2171, 0.2558, 0.6277]], "relaxed_in": "r²SCAN+rVV10", "starting_structure": "a calculated one from the Open Quantum Materials Database"}, "ground_state": {"method": "r²SCAN+rVV10", "program": "dft", "energy_above_hull_meV_per_atom": 47, "magnetic_order": "none"}, "notes_on_the_results": {"notes": ["In r²SCAN+rVV10 the crystal has no gap, or one of under 0.1 eV. Heat that electrons carry, which is most of a good metal's, is left out, and so is their scattering of phonons. In our test, InAs, InSb and black phosphorus, whose calculated gaps are under 0.1 eV, came within 13% of their measured conductivities. Cu, TiC and θ-TaN came within 15% of the lattice's part in published calculations that have that scattering, but W was 4 times as high. Al was about 2 to 3.5 times as high as published even without it. TiN, HfN, TaC and NbC, which were checked for their high values, were 4 to 9 times as high as published lattice parts.", "The conductivity would be 105% higher without four-phonon scattering, and unchanged in the relaxation-time approximation. The rise without four-phonon scattering is more than those collisions' share suggests, partly since it rests on modes with little other scattering, which are sampled coarsely.", "Our own correction for the longest sound waves, which phono3py's mesh samples poorly, gives 9% of the conductivity.", "Tunnelling isn't calculated again for the mean values without four-phonon scattering, with one isotope of each element and in grains, but is held at 0.12 W/(m K).", "By the fitted force constants, the lowest optical mode at Γ is 25 cm⁻¹, moving the atoms mostly perpendicular to c, with 77% of its kinetic energy on Hg (40% on Hg2 and 37% on Hg1) and 20% on As; and the lowest mode of the waves that double the cell, at the zone-boundary point q = (0, 0, 1), is 20 cm⁻¹, moving the atoms mostly perpendicular to c, with 82% of its kinetic energy on Hg (42% on Hg2 and 40% on Hg1) and 18% on As. Under 40 cm⁻¹ the fit can be off by tens of cm⁻¹, and can hide a weak instability.", "At 600 K its phonons are strongly damped. Heat then also shifts their frequencies, which is left out, and can change the value by a third or more.", "A separate calculation of its harmonic spectrum, by frozen waves, found no imaginary mode at its own wavevectors.", "The remaining notes are on the crystal's structure and ground state.", "The ground state's bands, in r²SCAN+rVV10, touch or overlap only slightly, and that functional can close a real gap."]}, "run_times": {"this_property": ["Drawing of randomly displaced supercells: 2 s on 4 vCPUs (AMD EPYC).", "r²SCAN+rVV10 single point, 182 runs: from 15 s (24 atoms, 32 k-points) to 67 s (40 atoms, 60 k-points) on 16 vCPUs, summing to 89 min.", "phono3py and FourPhonon, phonon Boltzmann transport with three-phonon scattering and randomly sampled four-phonon processes, after a fit of force constants to given forces (8 atoms, 1,210 three-phonon q-points): 2.0 min on 16 vCPUs (Intel Xeon).", "Together these used 24 vCPU-hours."]}}